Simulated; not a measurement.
{"formula": "Cs4CdZnPb2", "space_group": "C2/m", "property": "refractive index and optical absorption", "method": {"name": "r²SCAN by independent particles, moved to HSE06's gap, without excitons, local fields, phonons or spin–orbit coupling", "program": "dft", "known_error": "In our tests on 54 crystals with direct gaps over 1.2 eV, it missed the refractive index measured below the gap by 3% on average, while Abbe numbers were about a quarter too high, and absorption near the edge was often only half the measured."}, "notes": ["If p, d or f levels of Pb form a band edge, spin–orbit coupling mixes them, which can brighten a weak or forbidden transition, though not one that parity forbids, and can shrink the spread between polarisations."], "caution": "Some of these results are doubtful; see the notes after them.", "structure": {"cell": {"a": 8.584, "b": 12.17, "c": 7.157, "beta": 90.65}, "sites": [["Cs", "8j", 0.1568, 0.3335, 0.7496], ["Cd", "2a", 0, 0, 0], ["Zn", "2c", 0, 0, 0.5], ["Pb", "4i", 0.2424, 0, 0.7364]], "relaxed_in": "r²SCAN", "starting_structure": "a calculated one from the Open Quantum Materials Database"}, "values": {"refractive_index_at_long_wavelengths": 3.35, "electronic_permittivity": 11.2, "refractive_index_at_589_nm": 3.29, "refractive_index_at_589_nm_by_polarisation": {"at 33° from c": 3.18, "at 34° from a": 4.08, "along b": 2.66}, "birefringence_at_long_wavelengths": 0.753, "birefringence_at_589_nm": 1.418, "abbe_number": null, "onset_of_direct_absorption_at_1_per_μm_eV": 0.94, "onset_above_band_gap_eV": 0.3, "onset_of_direct_absorption_at_10_per_μm_eV": 1.4, "direct_absorption_at_589_nm_per_μm": 66, "efficiency_of_an_ideal_solar_cell_0.5_μm_thick_by_direct_absorption_percent": 18.3}, "ground_state": {"method": "r²SCAN", "program": "dft", "energy_above_hull_meV_per_atom": 2, "magnetic_order": "none"}, "notes_on_the_results": {"notes": ["Every transition is moved up by 0.01 eV, which makes the least direct gap 0.64 eV, as in HSE06. That is also its band gap.", "The transition across r²SCAN's least direct gap, at Γ, is weak: its Kane energy 2|p|²/m is 0.41 eV, as a mean over polarisations. That is summed over the 2 transitions within about 0.03 eV of the lowest. The first transition at that point whose mean Kane energy is 1 eV or more lies 0.71 eV higher.", "Direct absorption that is under 1 per μm, but can still matter in a thick piece, begins at the least direct gap of 0.64 eV.", "Some polarisation reaches 1 per μm at 0.66 eV, and at 1.20 eV all of them do, a spread of 0.53 eV. The first polarisation lies along b and the last at 21° from a, 90° apart.", "Up to 8 eV, the mean ε₂, smoothed by 0.1 eV, has peaks of 19 at 2.0 eV and 6.2 at 4.0 eV.", "Light of 589 nm lies above the direct gap, so the index there is the real part of a complex one, which we haven't tested and which can change fast with the wavelength. The mean index doesn't rise from 656 nm to 486, where it is 3.86 and 1.79, so it has no Abbe number.", "Sunlight (AM1.5G) offers 61.2 mA/cm² above the band gap of 0.64 eV, of which a film 500 nm thick on a mirror, with no reflection at its front, absorbs 55.0. With only the radiative loss of a perfect absorber with that gap, a film's efficiency would be 18.3%.", "Spin–orbit coupling, which is left out, widens the least direct gap by 0.12 eV, and may move the onsets by as much.", "The onsets share the error of HSE06's gap. In our tests on 27 semiconductors to which it gave under 1 eV, HSE06 missed the measured gap by 0.2 eV on average.", "The remaining notes are on the crystal's structure and ground state.", "Spin–orbit coupling narrows the gap in r²SCAN little, if at all. In our tests on such compounds of Pb, Bi or Po, that gap was typically 20 to 30% narrower than HSE06's, which may itself be too wide."]}, "run_times": {"this_property": ["HSE06 single point with band energies (8 atoms, 48 k-points, bands at 8 k-points): 45 s on 16 vCPUs (Intel Xeon).", "r²SCAN single point with independent-particle optics (8 atoms, 96 k-points, 48-point k-mesh for the optics, 110 bands, k·p interpolation between the k-points): 96 s on 4 vCPUs (Intel Xeon).", "r²SCAN single point with independent-particle optics (8 atoms, 96 k-points, 1 k-point for the optics, 16 empty bands): 41 s on 4 vCPUs (Intel Xeon).", "Together these used 21 vCPU-minutes."]}}